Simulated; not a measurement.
{"formula": "La2AgAl", "space_group": "P4/mmm", "property": "orbital make-up of the electronic states", "method": {"name": "r²SCAN, with Löwdin's projections of the states", "program": "our DFT code", "known_error": "In our tests on 61 crystals, our DFT code and VASP agreed within 0.05 eV on a centre and 1 point on a share nine times in ten, but another choice of orbitals often changes a share by 10 to 60% of itself, and typically moves a centre by 0.1 eV, or by 0.3 for an early metal's d and 0.7 for a metal's p."}, "notes": ["Our DFT code projects the states on free atoms' orbitals, made orthogonal by Löwdin's method, and our own script averages over energy, so counts and shares are approximate.", "A shell's centre is the mean energy of the middle 80% of its filled states, over all its element's atoms, and its marks are the means around their 10% and 90% points. Its count includes its share of the bonds, so a formally empty shell has one too.", "Energies are from the Fermi level, and states are counted down to −12 eV, or −17 for La 5d and Al 3p. A shell may have gaps between its marks, so its centre is a mean and needn't be a level. Weight in a distant band can pull a mark far out, and the centre too.", "Densities of states are of both spins, and are converged to about 5%, except beside narrow peaks and in dips. Those at the Fermi level are averaged over about 0.1 eV, so beside a steep edge they take in its tail.", "The rest of the states lies in shells that aren't named, such as most elements' outer s, or in no orbital, as between the atoms. Most metals' empty p shells aren't projected on, so their neighbours' counts and shares take in part of that weight.", "The d shell of La is wide enough to take in part of the neighbours' states, so its weight in the filled states and at the Fermi level can be too high.", "The f shell of La is empty in the free atom, so its count is mixed in from other states, and its weight in the filled states and at the Fermi level depends much on the projection."], "caution": "The crystal's structure or ground state is in some doubt; see the notes after the results.", "structure": {"cell": {"a": 3.72, "c": 7.992}, "sites": [["La", "2g", 0, 0, 0.2534], ["Ag", "1c", 0.5, 0.5, 0], ["Al", "1d", 0.5, 0.5, 0.5]], "relaxed_in": "r²SCAN", "starting_structure": "a calculated one from the Alexandria database"}, "values": {"filled_shells": {"La 5d": {"electrons_per_atom": 2.3, "centre_eV": -1.69, "lower_mark_eV": -4.8, "upper_mark_eV": -0.2}, "La 4f": {"electrons_per_atom": 0.1, "centre_eV": -1.2, "lower_mark_eV": -4.5, "upper_mark_eV": -0.2}, "Ag 4d": {"electrons_per_atom": 9.7, "centre_eV": -4.97, "lower_mark_eV": -5.2, "upper_mark_eV": -4.6}, "Al 3p": {"electrons_per_atom": 1.9, "centre_eV": -1.38, "lower_mark_eV": -3.3, "upper_mark_eV": -0.4}}, "states_at_the_fermi_level_per_eV_per_atom": 0.81, "mean_states_per_eV_per_atom_in_ranges_from_the_fermi_level": {"−1.5 to 0 eV": 0.74, "−0.3 to 0 eV": 0.76, "0 to 0.3 eV": 0.64, "0 to 1.5 eV": 1.14}, "shares_at_the_fermi_level_percent": {"La 5d": 66, "Al 3p": 14, "La 4f": 6, "Ag 4d": 2, "the rest": 11}, "states_at_the_fermi_level_per_eV_per_atom_of_its_element": {"La 5d": 1.07, "La 4f": 0.096, "Ag 4d": 0.074, "Al 3p": 0.46}}, "ground_state": {"method": "r²SCAN", "program": "our DFT code", "energy_above_hull_meV_per_atom": 34, "magnetic_order": "none"}, "notes_on_the_results": {"notes": ["Within 1.5 eV of the Fermi level the density of states, per eV and atom and averaged over about 0.1 eV, is highest (1.91) at +1.35 eV. Within 1.5 eV of the Fermi level it is lowest (0.41) at −1.10 eV.", "The remaining notes are on the crystal's structure and ground state.", "Learned potentials relaxed some other structures of this formula and put them higher, and DFT didn't calculate them, so one may still be lower."]}, "run_times": {"this_property": ["Our DFT code, r²SCAN single point with density of states (4 atoms, 500 k-points, 2,916-point k-mesh for the density of states): 25 s on 4 vCPUs (AMD EPYC)."]}}